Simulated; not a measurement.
{"formula": "Tl3TaS4", "space_group": "I-43m", "property": "the gap and the moments in HISS, a hybrid with two range separations", "method": {"name": "a middle-range hybrid, starting from the crystal as relaxed in r²SCAN+rVV10", "program": "dft", "run_in": "HISS", "in_general": "HISS has exact exchange only at middle range (Lucero et al., 2012). Spin–orbit coupling and zero-point motion are left out. Allowing for those, in our tests it usually beat HSE06 in main-group semiconductors above 1.5 eV (tetrahedral ones mostly within 0.3), copper and silver halides, and wide-gap ionic crystals, though there it stays too narrow. Narrower gaps were too wide, and transition-metal oxides' by up to 3 eV. The DFT code gives the levels and the moments, and our own scripts find the band edges among them.", "caveats": ["Spin–orbit coupling, which is left out, may narrow this gap. In our tests on 202 insulators with thallium, pooled over methods from PBE and r²SCAN to hybrids and G₀W₀, it took 0.15 eV off the gap in the median, and up to 1.0.", "The authors of HISS fitted its three parameters partly to the band gaps of a small set of solids, and this crystal may have been among them."]}, "notes": ["The DFT code calculated the crystal as relaxed in r²SCAN+rVV10, with no atom moved, in HISS, which has exact exchange only at middle range, on PBE: at most 36%, where two electrons are 0.8 Å apart, and none where they meet or are far apart."], "values": {"band_gap_by_HISS_in_eV": 3.44, "excess_of_the_least_direct_gap_over_the_band_gap_by_HISS_in_eV": 0.04}, "structure": {"cell": {"a": 7.652}, "sites": [["Tl", "6b", 0, 0.5, 0.5], ["Ta", "2a", 0, 0, 0], ["S", "8c", 0.1718, 0.1718, 0.1718]], "relaxed_in": "r²SCAN+rVV10", "starting_structure": "a measured one from the Crystallography Open Database"}, "notes_on_the_results": {"notes": ["Band gap (HISS): 3.44 eV, indirect, from N to H. The least direct gap is 3.48 eV, at N. Spin–orbit coupling, which is left out, may narrow this gap. In our tests on 202 insulators with thallium, pooled over methods from PBE and r²SCAN to hybrids and G₀W₀, it took 0.15 eV off the gap in the median, and up to 1.0. r²SCAN+rVV10's own gap is 2.81 eV, and its least direct gap is 2.82 eV."]}, "run_times": {"this_calculation": ["HISS single point with band energies (8 atoms, 4×4×4 k-mesh, bands at 2 k-points): 60 s on 16 vCPUs (Intel Xeon)."]}}